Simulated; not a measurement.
{"series": "Films of Al5Mo (space group R-3c) with diffuse faces", "what_changes": "the face and the current's direction", "about": "These values are gathered from the members' own records, and the series may have further members that aren't given here. A pair of members is compared in the methods that have both. The methods disagree on it if two put it in opposite orders, each by more than any stated margin, and it's otherwise too close to tell if one is within that margin. Signs are counted likewise. A percentage is null where the mean size is within the margin. Agreement between methods doesn't show that they're right.", "quantities": [{"quantity": "the resistivity at 10 nm and 295 K, in µΩ cm", "methods_and_checks": ["Plane-wave PAW DFT, on perfect crystals, each at its functional's own 0 K lattice. Each film or square line is a flawless single crystal at 295 K, with the bulk's bands, and with walls that are assumed to scatter every electron diffusely. Grain boundaries, liners, surface states and confinement are left out, so the narrowest widths only show that model's limit. It's solved in the relaxation-time approximation, in which each state takes the transport time of the nearest patch of the Fermi surface in the bulk's full Boltzmann solution for scattering by phonons. A mean is over 192 evenly spread orientations, as for long grains in series. This model passed its lab check on elemental metals' films. With diffuse faces the main method differed from 16 measured rises in resistivity of thin single-crystal films, of 6 elemental metals and nearly all from one laboratory, by 39% on average (12 too low), where our limit for passing is 50%, and gave about half of the one magnet's. It differed from 12 less certain values by a factor of 1.5 on average. An earlier study of this model missed a stricter limit on more films. Lines are unchecked. No compound has a firm check. The indices count a conventional cell whose a, b and c are 4.90, 4.90 and 26.21 Å."], "members": [{"member": "(0001), with the current along [11-20]", "r²SCAN": 34.4, "PBEsol": 34.3, "RPBE": 36.5, "r²SCAN with spin–orbit coupling": 34.5}, {"member": "(0001), with the current at right angles to [11-20]", "r²SCAN": 34.4, "PBEsol": 34.3, "RPBE": 36.5, "r²SCAN with spin–orbit coupling": 34.5}, {"member": "(10-10), with the current along [-12-10]", "r²SCAN": 31.9, "PBEsol": 32.1, "RPBE": 34.4, "r²SCAN with spin–orbit coupling": 32.0}, {"member": "(10-10), with the current at right angles to [-12-10]", "r²SCAN": 30.4, "PBEsol": 30.2, "RPBE": 32.6, "r²SCAN with spin–orbit coupling": 30.6}, {"member": "(11-20), with the current along [1-100]", "r²SCAN": 31.1, "PBEsol": 31.2, "RPBE": 33.5, "r²SCAN with spin–orbit coupling": 31.2}, {"member": "(11-20), with the current at right angles to [1-100]", "r²SCAN": 29.8, "PBEsol": 29.6, "RPBE": 32.0, "r²SCAN with spin–orbit coupling": 29.9}, {"member": "(10-11), with the current along [-12-10]", "r²SCAN": 32.7, "PBEsol": 33.0, "RPBE": 35.3, "r²SCAN with spin–orbit coupling": 32.8}, {"member": "(10-11), with the current at right angles to [-12-10]", "r²SCAN": 30.6, "PBEsol": 30.4, "RPBE": 32.8, "r²SCAN with spin–orbit coupling": 30.7}], "agreement": {"margin": 0.3, "all methods": {"on_each_member's_sign": {"agree": 8, "disagree": 0}, "on_each_pair's_order": {"agree": 26, "disagree": 0, "too_close_to_tell": 2}}, "PBEsol against r²SCAN": {"on_each_member's_sign": {"agree": 8, "disagree": 0}, "on_each_pair's_order": {"agree": 26, "disagree": 0, "too_close_to_tell": 2}, "mean_difference": -0.025, "mean_absolute_difference_as_percent_of_the_mean_size": 0.5, "mean_absolute_difference_in_changes_between_members_as_percent_of_their_mean_size": 10.8}, "RPBE against r²SCAN": {"on_each_member's_sign": {"agree": 8, "disagree": 0}, "on_each_pair's_order": {"agree": 26, "disagree": 0, "too_close_to_tell": 2}, "mean_difference": 2.29, "mean_absolute_difference_as_percent_of_the_mean_size": 7.2, "mean_absolute_difference_in_changes_between_members_as_percent_of_their_mean_size": 10.3}, "r²SCAN with spin–orbit coupling against r²SCAN": {"on_each_member's_sign": {"agree": 8, "disagree": 0}, "on_each_pair's_order": {"agree": 26, "disagree": 0, "too_close_to_tell": 2}, "mean_difference": 0.112, "mean_absolute_difference_as_percent_of_the_mean_size": 0.4, "mean_absolute_difference_in_changes_between_members_as_percent_of_their_mean_size": 1.2}}}]}